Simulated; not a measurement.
{"formula": "SiTeCl", "space_group": "C2/m", "property": "electric field gradients and quadrupole couplings", "method": {"name": "r²SCAN+rVV10", "program": "dft", "known_error": "In our tests on 74 crystals, 83 quadrupole couplings of various elements lay typically 10% from the measured ones, and within 25% four times in five, though small ones can be far off."}, "notes": ["The gradients are for atoms at rest. Vzz is the tensor's principal value of largest size. A coupling is the size of eQVzz/h, for the isotope's tabulated quadrupole moment Q (Stone, IAEA, INDC(NDS)-0833, 2021).", "Spin–orbit coupling is left out, which can move the gradients at and beside Te. In our tests it moved some heavy elements' by next to nothing, and Bi's in Bi₂Se₃ by over half.", "The remaining notes are on the crystal's structure and ground state.", "The gap in r²SCAN+rVV10 is typically 20 to 30% too narrow, by our tests."], "caution": "The crystal's structure or ground state is in some doubt; see the notes after the results.", "structure": {"cell": {"a": 16.649, "b": 3.804, "c": 6.65, "beta": 118.86}, "sites": [["Si", "4i", 0.0771, 0, 0.139], ["Te", "4i", 0.3838, 0, 0.5837], ["Cl", "4i", 0.1517, 0, 0.9658]], "relaxed_in": "r²SCAN+rVV10", "starting_structure": "a calculated one from the Alexandria database"}, "values": {"sites": {"Si": {"Vzz_1e21_V_per_m2": -3.3, "asymmetry": 0.47}, "Te": {"Vzz_1e21_V_per_m2": -59.3, "asymmetry": 0.45}, "Cl": {"Vzz_1e21_V_per_m2": 19.8, "asymmetry": 0.0, "Vzz_axis": "towards a neighbouring Si", "isotope": "35Cl", "quadrupole_coupling_size_MHz": 39.1, "highest_NQR_line_MHz": 19.5}}}, "ground_state": {"method": "r²SCAN+rVV10", "program": "dft", "energy_above_hull_meV_per_atom": 43, "magnetic_order": "none"}, "notes_on_the_results": {"notes": ["By Löwdin's projections, Cl's p orbital along the axis of Vzz holds 1.54 electrons, and the two across it 1.91 each on average. These counts move charge from anions to cations, so they compare only between sites with like neighbours, and to about 0.03 electron. In our tests such counts followed large changes of a gradient, but not always those of about 10%.", "The remaining notes are on the crystal's structure and ground state.", "The crystal's relaxation moved far from the starting structure."]}, "run_times": {"this_property": ["r²SCAN+rVV10 single point with electric field gradients (6 atoms, 200 k-points): 17 s on 4 vCPUs (Intel Xeon).", "r²SCAN+rVV10 single point (6 atoms, 200 k-points): 25 s on 4 vCPUs (Intel Xeon).", "Together these used 2.8 vCPU-minutes."]}}